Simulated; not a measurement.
{"formula": "TiI2Cl", "space_group": "Cmcm", "property": "band gap", "method": {"name": "HSE06, without phonons or spin–orbit coupling, but for the values that name the coupling", "program": "dft", "known_error": "In our tests on 44 magnetic insulators of 3d metals, HSE06 missed the measured gap, mostly an edge of absorption, by 0.7 eV on average, and was usually too wide."}, "notes": ["Whether the gap is direct is judged in the zone of the magnetic cell, which is twice as large as the crystal's primitive cell and folds its bands.", "HSE06 can hold up moments and open a false gap in a compound that is really a metal, as many with one d electron or a mixed valence are.", "That is with the moments along c, and is only an estimate, since a magnet's band edges may be other states in the two methods.", "The remaining notes are on the crystal's structure and ground state.", "r²SCAN+U+rVV10 can choose the wrong magnetic order, or give one to a crystal that really has none.", "A U can give moments to a compound with one d electron that really has none, as it does the metal SrVO₃, and VO₂, whose ions really pair."], "values": {"band_gap_eV": 2.21, "gap_type": "indirect", "least_direct_gap_eV": 2.36, "band_gap_with_spin_orbit_eV": 2.18, "sizes_of_the_largest_moments_within_atomic_spheres_μB": {"Ti": 0.77}}, "structure": {"cell": {"a": 12.828, "b": 6.533, "c": 6.354}, "sites": [["Ti", "4a", 0, 0, 0], ["I", "8g", 0.152, 0.1939, 0.25], ["Cl", "4c", 0, 0.7193, 0.25]], "relaxed_in": "r²SCAN+U+rVV10 (U = 1.4 eV on Ti)", "starting_structure": "a calculated one from the Open Quantum Materials Database"}, "ground_state": {"method": "r²SCAN+U+rVV10", "program": "dft", "energy_above_hull_meV_per_atom": 21, "band_gap_eV": 1.49, "band_gap_with_spin_orbit_eV": 1.46, "magnetic_order": "antiferromagnetic"}, "notes_on_the_results": {"notes": ["The gap with spin–orbit coupling is HSE06's, less the 0.03 eV that the coupling takes from the gap in r²SCAN+U+rVV10 on this structure."]}, "run_times": {"this_property": ["HSE06 single point with band energies (16 atoms, 18 k-points, bands at 9 k-points, spin-polarised): 55 s on 16 vCPUs (Intel Xeon)."]}}